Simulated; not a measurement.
{"formula": "Ba2BiTaO6", "space_group": "Fm-3m", "property": "electric field gradients and quadrupole couplings", "method": {"name": "r²SCAN", "program": "dft", "known_error": "In our tests on 74 crystals, 83 quadrupole couplings of various elements lay typically 10% from the measured ones, and within 25% four times in five, though small ones can be far off."}, "notes": ["The gradients are for atoms at rest. Vzz is the tensor's principal value of largest size. A coupling is the size of eQVzz/h, for the isotope's tabulated quadrupole moment Q (Stone, IAEA, INDC(NDS)-0833, 2021).", "Spin–orbit coupling is left out, which can move the gradients at and beside Bi and Ta. In our tests it moved some heavy elements' by next to nothing, and Bi's in Bi₂Se₃ by over half.", "The remaining notes are on the crystal's structure and ground state.", "A real form can lie above another if it is made at high pressure or temperature. DFT can also misrank two forms, as r²SCAN puts rutile above anatase, and hcp Co above bcc.", "With spin–orbit coupling a gap in r²SCAN is usually too narrow, so it needn't be nearer the real one than the gap without."], "caution": "The crystal's structure or ground state is in some doubt; see the notes after the results.", "values": {"sites": {"Ba": {"Vzz_1e21_V_per_m2": 0.0}, "Bi": {"Vzz_1e21_V_per_m2": 0.0}, "Ta": {"Vzz_1e21_V_per_m2": 0.0}, "O": {"Vzz_1e21_V_per_m2": 1.62, "asymmetry": 0.0, "Vzz_axis": "along ⟨100⟩ (towards a neighbouring Ta)", "isotope": "17O", "quadrupole_coupling_size_MHz": 1.0, "highest_NQR_line_MHz": 0.301}}}, "structure": {"cell": {"a": 8.605}, "sites": [["Ba", "8c", 0.25, 0.25, 0.25], ["Bi", "4a", 0, 0, 0], ["Ta", "4b", 0.5, 0.5, 0.5], ["O", "24e", 0.2692, 0, 0]], "relaxed_in": "r²SCAN", "starting_structure": "a calculated one from the Materials Project"}, "ground_state": {"method": "r²SCAN", "program": "dft", "energy_above_hull_meV_per_atom": 25, "magnetic_order": "none"}, "notes_on_the_results": {"notes": ["Among the atoms of O, Vzz lies along 3 different directions.", "By Löwdin's projections, O's p orbital along the axis of Vzz holds 1.61 electrons, and the two across it 1.70 each on average. These counts move charge from anions to cations, so they compare only between sites with like neighbours, and to about 0.03 electron. In our tests an imbalance of under 0.2 electron followed the gradient poorly.", "The remaining notes are on the crystal's structure and ground state.", "Another structure of this formula, one from the Materials Project in space group C2/m, lies 15 meV per atom below the crystal.", "Without spin–orbit coupling, a wide gap in r²SCAN of an oxide of Bi is typically within about 10% of the measured edge of absorption."]}, "run_times": {"this_property": ["r²SCAN single point with electric field gradients (10 atoms, 6×6×6 k-mesh): 5 s on 4 vCPUs (AMD EPYC).", "r²SCAN single point (10 atoms, 6×6×6 k-mesh): 5 s on 4 vCPUs (AMD EPYC).", "Together these used 40 vCPU-seconds."]}}